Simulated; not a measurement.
{"formula": "BaIr2GaAs", "space_group": "I4mm", "property": "electron–phonon coupling and superconductivity", "method": {"name": "Harmonic phonons and their coupling to the electrons by linear response in r²SCAN, without spin–orbit coupling, and then the isotropic Eliashberg equations, with an assumed μ* of 0.13, the conventional value (arXiv:cond-mat/9604124), which we take at the phonons' root mean square energy", "program": "dft", "known_error": "In our tests on 39 superconductors it gave 0.3 to 5.5 times the measured transition temperature, and typically 1.3 times, on 20 its λ was typically 1.5 times the value inferred from experiment, and a few metals that hardly superconduct, or don't, got transitions of up to 12 K."}, "notes": ["The mesh of phonons stands for a supercell 12 Å wide. The electrons' smearing of 0.4 eV, with which the phonons were calculated, can hide a weak charge-density wave. For the sums over the Fermi surface, the phonons and their coupling were interpolated onto a much denser mesh.", "Spin–orbit coupling is left out, which may matter with Ir.", "A transition temperature of zero means that none was found down to 0.1 K."], "structure": {"cell": {"a": 4.199, "c": 12.071}, "sites": [["Ba", "2a", 0, 0, 0], ["Ir", "4b", 0, 0.5, 0.241], ["Ga", "2a", 0, 0, 0.3492], ["As", "2a", 0, 0, 0.6393]], "relaxed_in": "r²SCAN", "starting_structure": "a calculated one from the Open Quantum Materials Database"}, "values": {"electron_phonon_coupling_lambda": 0.18, "lambda_by_the_element_that_moves": {"Ba": 0.04, "Ir": 0.09, "Ga": 0.03, "As": 0.02}, "three_lowest_branches_share_of_lambda_percent": 40, "most_strongly_coupled_share_of_the_zone_that_gives_half_of_lambda_percent": 40, "superconducting_temperature_K": 0.0, "superconducting_temperature_at_other_mu_star_K": {"0.10": 0, "0.16": 0}, "superconducting_temperature_anisotropic_K": 0.0, "sommerfeld_coefficient_with_phonon_enhancement_mJ_per_K2_per_mol_of_formula_units": 2.9, "states_of_both_spins_at_fermi_level_per_eV_per_atom": 0.2, "plasma_energy_eV": 3.0, "root_mean_square_fermi_speed_1e6_m_per_s": 0.6, "coupling_weighted_logarithmic_mean_phonon_energy_meV": 12, "coupling_weighted_root_mean_square_phonon_energy_meV": 16, "lambda_times_mean_square_phonon_energy_meV2": 45, "phonon_energy_below_which_half_of_lambda_lies_meV": 11, "highest_phonon_energy_meV": 31}, "ground_state": {"method": "r²SCAN", "program": "dft", "energy_above_hull_meV_per_atom": 14, "magnetic_order": "none"}, "notes_on_the_results": {"notes": ["With an eighth of the points on the mesh for the Fermi surface, λ comes out within 1%. The full mesh's density of states is within 3% of the converged one. The phonons' own mesh wasn't refined. At q = (0.5, 0, 0.5) in the reciprocal axes of the cell that is given, where a distortion would double the primitive cell, the phonons are merely interpolated, so an instability there could be missed."]}, "run_times": {"this_property": ["r²SCAN single point, 2 runs (5 atoms): 7 s (100 k-points) and 18 s (800 k-points) on 4 vCPUs (Intel Xeon).", "r²SCAN relaxation (5 atoms, 400 k-points, 2 steps): 15 s on 4 vCPUs (Intel Xeon).", "r²SCAN DFPT electron–phonon coupling with its ground state, Boltzmann resistivity and Eliashberg equations (5 atoms, 432 k-points, 16-point q-mesh, 8,192-point fine k- and q-mesh): 30 min on 60 vCPUs (Intel Xeon).", "Together these used 31 vCPU-hours."]}}